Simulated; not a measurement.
{"formula": "Li2FeO2", "space_group": "C2/m", "property": "band gap", "method": {"name": "HSE06, without phonons or spin–orbit coupling", "program": "dft", "known_error": "In our tests on 44 magnetic insulators of 3d metals, HSE06 missed the measured gap, mostly an edge of absorption, by 0.7 eV on average, and was usually too wide."}, "notes": ["Whether the gap is direct is judged in the zone of the magnetic cell, which is 4 times as large as the crystal's primitive cell and folds its bands.", "Excitations within a partly filled d shell can absorb light far below this gap.", "The remaining notes are on the crystal's structure and ground state.", "r²SCAN+U can choose the wrong magnetic order, or give one to a crystal that really has none."], "caution": "The crystal's structure or ground state is in some doubt; see the notes after the results.", "values": {"band_gap_eV": 3.27, "gap_type": "indirect", "least_direct_gap_eV": 3.38, "sizes_of_the_largest_moments_within_atomic_spheres_μB": {"Fe": 3.38, "O": 0.12}}, "structure": {"cell": {"a": 5.232, "b": 3.299, "c": 5.192, "beta": 93.41}, "sites": [["Li", "4i", 0.3316, 0, 0.6348], ["Fe", "2a", 0, 0, 0], ["O", "4i", 0.3141, 0, 0.2465]], "relaxed_in": "r²SCAN+U (U = 2.5 eV on Fe)", "starting_structure": "a calculated one from the Materials Project"}, "ground_state": {"method": "r²SCAN+U", "program": "dft", "energy_above_hull_meV_per_atom": 66, "band_gap_eV": 2.75, "magnetic_order": "antiferromagnetic"}, "notes_on_the_results": {"notes": ["The remaining notes are on the crystal's structure and ground state.", "Another structure of this formula, one from the Materials Project in space group Immm, lies 57 meV per atom below the crystal.", "The lowest calculated mixture of competing phases rests on the fitted energy of Fe, with which that metal's compounds are usually off by 0.1 eV for each of its atoms, and seldom by over 0.3. Alloys and other metal-rich compounds of Fe are left out in r²SCAN+U, and one of them might lower the mixture.", "In its magnetic order, a distortion shifts atoms by up to 0.01 Å, which is averaged out in the structure that is given."]}, "run_times": {"this_property": ["HSE06 single point with band energies (20 atoms, 48 k-points, bands at 8 k-points, spin-polarised): 53 s on 16 vCPUs (Intel Xeon)."]}}